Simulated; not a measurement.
{"material": "amorphous Nb₀.₆Zr₀.₄O₂.₃ on GaN", "family": "amorphous insulators on GaN and silicon carbide", "design": {"channel": "GaN", "host": "Nb", "guest": "Zr", "share": 0.4, "nitrogen": 0}, "what": "one periodic stack of amorphous Nb₀.₆Zr₀.₄O₂.₃ and GaN(0001), with two interfaces", "formula": "Ga120Nb18Zr12H18N120O78", "method": "Quenched from the melt with the learned potential PET-MAD, and partly relaxed in r²SCAN with the channel's inner planes held. The barriers use this stack's line-up, HSE06 edges for the channel, and dielectric-dependent PBE0 edges for the vibrating glass. The channel is two mirrored halves, whose backs are capped with hydrogen and face each other across a gap.", "check_against_measurements": {"summary": "Barriers for holes were compared with 18 photoemission values from three groups, mostly of simple oxides on GaN. A change of insulator within one group's values was 0.63 eV off, against 1.03 eV for predicting no change, but among the metal oxides alone it was hardly better than predicting no change. Barriers for electrons failed the same check (1.6 eV off, no better than no change), and oxynitrides, the interface's own dipole and the other properties are unchecked.", "properties": {"barrier for holes": {"bar": "missed, with an error in a change of 0.63 eV, where 0.5 was allowed and predicting no change gives 1.03", "least_change_taken_as_resolved": "0.65 eV"}}, "failed": {"barrier for electrons": "an error in a change of 1.63 eV, against a bar of 0.50 and 1.60 for predicting no change"}}, "known_limit": "Against 12 measured cases on GaN and SiC, ten of this method's conduction edges were within about 0.8 eV, as often high as low. MgO's was about 3 eV too low, and that of an oxide of Al and Ti 1.5 eV too high. So a change in the barrier for electrons between insulators was no better than predicting none.", "caveats": ["By our own rule, a cell is partly crystallised if its cations' strongest Bragg peak is over half a perfect crystal's. Glassy ones have 0.15 to 0.4 of it, and some lie between.", "The hybrid's gaps of these glasses can miss those of real films by about 2 eV either way. Silica's is 9.9 eV against a measured 8.9 (Afanas'ev and Stesmans, 2000), and MgO's barriers on GaN are 2.3 eV for holes and 0.1 for electrons, against a measured 1.2 and 2.8 (Supardan and colleagues, 2019)."], "quench_ps": 13.8, "partly_crystallised": false, "strongest_bragg_peak_of_the_cations": 0.342, "barriers_ev": {"electrons": 0.741, "holes": 1.279}, "r2scan_gap_at_one_k_point_ev": 2.375, "largest_force_left_ev_angstrom": 0.083, "structure_from_learned_potential": {"lattice_angstrom": [[9.567, 5.524, 0.0], [-9.567, 5.524, 0.0], [0.0, 0.0, 46.89]], "sites_fractional": [["Ga", 0.9945, 0.4976, 0.5999], ["Ga", 0.1685, 0.8314, 0.5986], ["Ga", 0.0012, 0.0032, 0.5983], ["Ga", 0.1691, 0.3357, 0.5986], ["Ga", 0.3338, 0.6669, 0.5976], ["Ga", 0.3345, 0.1664, 0.5971], ["Ga", 0.5017, 0.5011, 0.5992], ["Ga", 0.6685, 0.836, 0.5962], ["Ga", 0.5009, 0.9967, 0.5976], ["Ga", 0.6634, 0.3302, 0.5995], ["Ga", 0.8341, 0.6698, 0.5951], ["Ga", 0.8338, 0.1669, 0.5985], ["N", 0.1626, 0.6621, 0.585], ["N", 0.3332, 0.9967, 0.5846], ["N", 0.1695, 0.1694, 0.5846], ["N", 0.3348, 0.5007, 0.5851], ["N", 0.4994, 0.8316, 0.5834], ["N", 0.5009, 0.3343, 0.5846], ["N", 0.6663, 0.6681, 0.5841], ["N", 0.8364, 0.0034, 0.5836], ["N", 0.6671, 0.1656, 0.5847], ["N", 0.8291, 0.4976, 0.5848], ["N", 0.0061, 0.8393, 0.5842], ["N", 0.0001, 0.3352, 0.5855], ["Ga", 0.1656, 0.6657, 0.5433], ["Ga", 0.3331, 0.9991, 0.543], ["Ga", 0.167, 0.1671, 0.5431], ["Ga", 0.3337, 0.4999, 0.5433], ["Ga", 0.4998, 0.8332, 0.5424], ["Ga", 0.5007, 0.3338, 0.5432], ["Ga", 0.6659, 0.6665, 0.5426], ["Ga", 0.8342, 0.001, 0.5426], ["Ga", 0.667, 0.1667, 0.5432], ["Ga", 0.8327, 0.4986, 0.5431], ["Ga", 0.0019, 0.8352, 0.5428], ["Ga", 1.0, 0.3338, 0.5435], ["N", 0.0, 0.5, 0.5293], ["N", 0.1667, 0.8333, 0.5293], ["N", 0.0, 0.0, 0.5293], ["N", 0.1667, 0.3333, 0.5293], ["N", 0.3333, 0.6667, 0.5293], ["N", 0.3333, 0.1667, 0.5293], ["N", 0.5, 0.5, 0.5293], ["N", 0.6667, 0.8333, 0.5293], ["N", 0.5, 0.0, 0.5293], ["N", 0.6667, 0.3333, 0.5293], ["N", 0.8333, 0.6667, 0.5293], ["N", 0.8333, 0.1667, 0.5293], ["Ga", 0.0, 0.5, 0.4876], ["Ga", 0.1667, 0.8333, 0.4876], ["Ga", 0.0, 0.0, 0.4876], ["Ga", 0.1667, 0.3333, 0.4876], ["Ga", 0.3333, 0.6667, 0.4876], ["Ga", 0.3333, 0.1667, 0.4876], ["Ga", 0.5, 0.5, 0.4876], ["Ga", 0.6667, 0.8333, 0.4876], ["Ga", 0.5, 0.0, 0.4876], ["Ga", 0.6667, 0.3333, 0.4876], ["Ga", 0.8333, 0.6667, 0.4876], ["Ga", 0.8333, 0.1667, 0.4876], ["N", 0.1667, 0.6667, 0.4739], ["N", 0.3333, 1.0, 0.4739], ["N", 0.1667, 0.1667, 0.4739], ["N", 0.3333, 0.5, 0.4739], ["N", 0.5, 0.8333, 0.4739], ["N", 0.5, 0.3333, 0.4739], ["N", 0.6667, 0.6667, 0.4739], ["N", 0.8333, 1.0, 0.4739], ["N", 0.6667, 0.1667, 0.4739], ["N", 0.8333, 0.5, 0.4739], ["N", 0.0, 0.8333, 0.4739], ["N", 1.0, 0.3333, 0.4739], ["Ga", 0.1667, 0.6667, 0.4322], ["Ga", 0.3333, 1.0, 0.4322], ["Ga", 0.1667, 0.1667, 0.4322], ["Ga", 0.3333, 0.5, 0.4322], ["Ga", 0.5, 0.8333, 0.4322], ["Ga", 0.5, 0.3333, 0.4322], ["Ga", 0.6667, 0.6667, 0.4322], ["Ga", 0.8333, 1.0, 0.4322], ["Ga", 0.6667, 0.1667, 0.4322], ["Ga", 0.8333, 0.5, 0.4322], ["Ga", 0.0, 0.8333, 0.4322], ["Ga", 1.0, 0.3333, 0.4322], ["N", 0.0, 0.5, 0.4186], ["N", 0.1667, 0.8333, 0.4186], ["N", 0.0, 0.0, 0.4186], ["N", 0.1667, 0.3333, 0.4186], ["N", 0.3333, 0.6667, 0.4186], ["N", 0.3333, 0.1667, 0.4186], ["N", 0.5, 0.5, 0.4186], ["N", 0.6667, 0.8333, 0.4186], ["N", 0.5, 0.0, 0.4186], ["N", 0.6667, 0.3333, 0.4186], ["N", 0.8333, 0.6667, 0.4186], ["N", 0.8333, 0.1667, 0.4186], ["Ga", 0.0, 0.5, 0.3768], ["Ga", 0.1667, 0.8333, 0.3768], ["Ga", 0.0, 0.0, 0.3768], ["Ga", 0.1667, 0.3333, 0.3768], ["Ga", 0.3333, 0.6667, 0.3768], ["Ga", 0.3333, 0.1667, 0.3768], ["Ga", 0.5, 0.5, 0.3768], ["Ga", 0.6667, 0.8333, 0.3768], ["Ga", 0.5, 0.0, 0.3768], ["Ga", 0.6667, 0.3333, 0.3768], ["Ga", 0.8333, 0.6667, 0.3768], ["Ga", 0.8333, 0.1667, 0.3768], ["N", 0.1667, 0.6667, 0.3632], ["N", 0.3333, 1.0, 0.3632], ["N", 0.1667, 0.1667, 0.3632], ["N", 0.3333, 0.5, 0.3632], ["N", 0.5, 0.8333, 0.3632], ["N", 0.5, 0.3333, 0.3632], ["N", 0.6667, 0.6667, 0.3632], ["N", 0.8333, 1.0, 0.3632], ["N", 0.6667, 0.1667, 0.3632], ["N", 0.8333, 0.5, 0.3632], ["N", 0.0, 0.8333, 0.3632], ["N", 1.0, 0.3333, 0.3632], ["H", 0.3333, 1.0, 0.3414], ["H", 0.1667, 0.1667, 0.3414], ["H", 0.3333, 0.5, 0.3414], ["H", 0.5, 0.8333, 0.3414], ["H", 0.6667, 0.6667, 0.3414], ["H", 0.6667, 0.1667, 0.3414], ["H", 0.8333, 0.5, 0.3414], ["H", 0.0, 0.8333, 0.3414], ["H", 1.0, 0.3333, 0.3414], ["Ga", 0.0035, 0.5031, 0.0016], ["Ga", 0.1671, 0.8335, 0.001], ["Ga", 0.0023, 0.0002, 1.0], ["Ga", 0.1698, 0.3366, 0.9981], ["Ga", 0.337, 0.6709, 0.9997], ["Ga", 0.3353, 0.1664, 0.0013], ["Ga", 0.4979, 0.5005, 0.9997], ["Ga", 0.6697, 0.8355, 0.0009], ["Ga", 0.5031, 0.0001, 0.9993], ["Ga", 0.6664, 0.3354, 0.0002], ["Ga", 0.8301, 0.6635, 0.0015], ["Ga", 0.8361, 0.1707, 0.9993], ["N", 0.1699, 0.6691, 0.0141], ["N", 0.3357, 0.9993, 0.0139], ["N", 0.1689, 0.1686, 0.013], ["N", 0.3334, 0.5034, 0.0133], ["N", 0.5026, 0.8361, 0.014], ["N", 0.501, 0.3353, 0.0139], ["N", 0.6635, 0.667, 0.0144], ["N", 0.8385, 0.0051, 0.0134], ["N", 0.6671, 0.1678, 0.0132], ["N", 0.8334, 0.4977, 0.0147], ["N", 0.9996, 0.8321, 0.0135], ["N", 0.0033, 0.3341, 0.0133], ["Ga", 0.1675, 0.667, 0.0555], ["Ga", 0.3342, 0.9998, 0.0554], ["Ga", 0.1669, 0.1674, 0.0549], ["Ga", 0.3333, 0.5005, 0.0549], ["Ga", 0.5002, 0.8337, 0.0553], ["Ga", 0.5007, 0.3341, 0.0554], ["Ga", 0.6657, 0.6665, 0.0555], ["Ga", 0.8343, 0.0011, 0.0551], ["Ga", 0.6667, 0.1667, 0.055], ["Ga", 0.8331, 0.4993, 0.0557], ["Ga", 1.0, 0.8332, 0.0553], ["Ga", 0.0007, 0.3329, 0.0549], ["N", 0.0, 0.5, 0.069], ["N", 0.1667, 0.8333, 0.069], ["N", 0.0, 0.0, 0.069], ["N", 0.1667, 0.3333, 0.069], ["N", 0.3333, 0.6667, 0.069], ["N", 0.3333, 0.1667, 0.069], ["N", 0.5, 0.5, 0.069], ["N", 0.6667, 0.8333, 0.069], ["N", 0.5, 0.0, 0.069], ["N", 0.6667, 0.3333, 0.069], ["N", 0.8333, 0.6667, 0.069], ["N", 0.8333, 0.1667, 0.069], ["Ga", 0.0, 0.5, 0.1108], ["Ga", 0.1667, 0.8333, 0.1108], ["Ga", 0.0, 0.0, 0.1108], ["Ga", 0.1667, 0.3333, 0.1108], ["Ga", 0.3333, 0.6667, 0.1108], ["Ga", 0.3333, 0.1667, 0.1108], ["Ga", 0.5, 0.5, 0.1108], ["Ga", 0.6667, 0.8333, 0.1108], ["Ga", 0.5, 0.0, 0.1108], ["Ga", 0.6667, 0.3333, 0.1108], ["Ga", 0.8333, 0.6667, 0.1108], ["Ga", 0.8333, 0.1667, 0.1108], ["N", 0.1667, 0.6667, 0.1244], ["N", 0.3333, 1.0, 0.1244], ["N", 0.1667, 0.1667, 0.1244], ["N", 0.3333, 0.5, 0.1244], ["N", 0.5, 0.8333, 0.1244], ["N", 0.5, 0.3333, 0.1244], ["N", 0.6667, 0.6667, 0.1244], ["N", 0.8333, 1.0, 0.1244], ["N", 0.6667, 0.1667, 0.1244], ["N", 0.8333, 0.5, 0.1244], ["N", 0.0, 0.8333, 0.1244], ["N", 1.0, 0.3333, 0.1244], ["Ga", 0.1667, 0.6667, 0.1662], ["Ga", 0.3333, 1.0, 0.1662], ["Ga", 0.1667, 0.1667, 0.1662], ["Ga", 0.3333, 0.5, 0.1662], ["Ga", 0.5, 0.8333, 0.1662], ["Ga", 0.5, 0.3333, 0.1662], ["Ga", 0.6667, 0.6667, 0.1662], ["Ga", 0.8333, 1.0, 0.1662], ["Ga", 0.6667, 0.1667, 0.1662], ["Ga", 0.8333, 0.5, 0.1662], ["Ga", 0.0, 0.8333, 0.1662], ["Ga", 1.0, 0.3333, 0.1662], ["N", 0.0, 0.5, 0.1798], ["N", 0.1667, 0.8333, 0.1798], ["N", 0.0, 0.0, 0.1798], ["N", 0.1667, 0.3333, 0.1798], ["N", 0.3333, 0.6667, 0.1798], ["N", 0.3333, 0.1667, 0.1798], ["N", 0.5, 0.5, 0.1798], ["N", 0.6667, 0.8333, 0.1798], ["N", 0.5, 0.0, 0.1798], ["N", 0.6667, 0.3333, 0.1798], ["N", 0.8333, 0.6667, 0.1798], ["N", 0.8333, 0.1667, 0.1798], ["Ga", 0.0, 0.5, 0.2216], ["Ga", 0.1667, 0.8333, 0.2216], ["Ga", 0.0, 0.0, 0.2216], ["Ga", 0.1667, 0.3333, 0.2216], ["Ga", 0.3333, 0.6667, 0.2216], ["Ga", 0.3333, 0.1667, 0.2216], ["Ga", 0.5, 0.5, 0.2216], ["Ga", 0.6667, 0.8333, 0.2216], ["Ga", 0.5, 0.0, 0.2216], ["Ga", 0.6667, 0.3333, 0.2216], ["Ga", 0.8333, 0.6667, 0.2216], ["Ga", 0.8333, 0.1667, 0.2216], ["N", 0.1667, 0.6667, 0.2352], ["N", 0.3333, 1.0, 0.2352], ["N", 0.1667, 0.1667, 0.2352], ["N", 0.3333, 0.5, 0.2352], ["N", 0.5, 0.8333, 0.2352], ["N", 0.5, 0.3333, 0.2352], ["N", 0.6667, 0.6667, 0.2352], ["N", 0.8333, 1.0, 0.2352], ["N", 0.6667, 0.1667, 0.2352], ["N", 0.8333, 0.5, 0.2352], ["N", 0.0, 0.8333, 0.2352], ["N", 1.0, 0.3333, 0.2352], ["H", 0.3333, 1.0, 0.257], ["H", 0.1667, 0.1667, 0.257], ["H", 0.3333, 0.5, 0.257], ["H", 0.5, 0.8333, 0.257], ["H", 0.6667, 0.6667, 0.257], ["H", 0.6667, 0.1667, 0.257], ["H", 0.8333, 0.5, 0.257], ["H", 0.0, 0.8333, 0.257], ["H", 1.0, 0.3333, 0.257], ["O", 0.6717, 0.1844, 0.9115], ["O", 0.3866, 0.3179, 0.7455], ["Zr", 0.5612, 0.504, 0.6768], ["O", 0.6546, 0.0954, 0.7645], ["Zr", 0.0842, 0.7572, 0.7749], ["O", 0.4837, 0.3176, 0.9164], ["O", 0.7863, 0.8914, 0.7344], ["O", 0.5156, 0.6045, 0.7596], ["O", 0.5145, 0.5055, 0.6375], ["O", 0.0386, 0.4082, 0.8489], ["O", 0.5094, 0.0003, 0.9583], ["Zr", 0.5569, 0.3, 0.7344], ["O", 0.5478, 0.7157, 0.8444], ["O", 0.9348, 0.7172, 0.7457], ["Zr", 0.8517, 0.3724, 0.9397], ["O", 0.7579, 0.3507, 0.8481], ["O", 0.761, 0.5175, 0.6728], ["O", 0.0145, 0.6204, 0.8074], ["O", 0.7421, 0.306, 0.7185], ["Nb", 0.7887, 0.2496, 0.8778], ["O", 0.9976, 0.505, 0.9627], ["O", 0.5023, 0.8457, 0.738], ["Nb", 0.8407, 0.6448, 0.7116], ["O", 0.3737, 0.0004, 0.9148], ["O", 0.5005, 0.9864, 0.6373], ["O", 0.8309, 0.0323, 0.6853], ["Nb", 0.02, 0.1865, 0.6596], ["O", 0.4768, 0.4765, 0.9605], ["O", 0.0295, 0.866, 0.9001], ["Nb", 0.3113, 0.8239, 0.9379], ["O", 0.5254, 0.8418, 0.6825], ["Nb", 0.482, 0.1679, 0.9346], ["Zr", 0.3146, 0.3791, 0.9281], ["Nb", 0.4728, 0.1416, 0.6618], ["O", 0.9834, 0.7931, 0.6869], ["O", 0.9929, 0.6057, 0.868], ["Nb", 0.4669, 0.9448, 0.764], ["O", 0.455, 0.8671, 0.802], ["Zr", 0.6508, 0.5332, 0.935], ["O", 0.8013, 0.5059, 0.9116], ["Zr", 0.6904, 0.9952, 0.9354], ["O", 0.8725, 0.0316, 0.914], ["Zr", 0.5803, 0.7226, 0.7238], ["O", 0.1967, 0.6931, 0.9094], ["O", 0.2702, 0.6642, 0.8535], ["Nb", 0.9384, 0.0602, 0.7244], ["O", 0.4145, 0.0934, 0.7542], ["O", 0.499, 0.2861, 0.6889], ["O", 0.3246, 0.5539, 0.8007], ["O", 0.6479, 0.293, 0.6384], ["Nb", 0.34, 0.4458, 0.7665], ["Nb", 0.1386, 0.5433, 0.8827], ["O", 0.2303, 0.666, 0.6925], ["O", 0.9176, 0.1996, 0.7404], ["Nb", 0.8101, 0.2944, 0.7572], ["O", 0.9564, 0.4991, 0.6394], ["O", 0.1566, 0.9431, 0.791], ["O", 0.1894, 0.348, 0.9595], ["O", 0.1639, 0.7964, 0.6391], ["O", 0.7856, 0.6228, 0.9648], ["O", 0.7617, 0.7234, 0.9142], ["Nb", 0.6788, 0.9922, 0.6619], ["O", 0.8391, 0.1737, 0.639], ["O", 0.497, 0.5524, 0.9062], ["O", 0.3504, 0.7097, 0.9606], ["O", 0.0057, 0.0436, 0.6365], ["O", 0.2183, 0.4519, 0.7413], ["Nb", 0.4015, 0.7043, 0.8246], ["O", 0.2613, 0.8018, 0.7587], ["O", 0.228, 0.4619, 0.8994], ["O", 0.8735, 0.7112, 0.633], ["O", 0.9798, 0.4744, 0.7483], ["Nb", 0.0247, 0.0119, 0.9221], ["O", 0.3599, 0.1551, 0.9624], ["O", 0.8906, 0.3259, 0.7969], ["O", 0.1894, 0.839, 0.9611], ["Nb", 0.9289, 0.4487, 0.8261], ["O", 0.9588, 0.5566, 0.6964], ["Nb", 0.8928, 0.6796, 0.8878], ["O", 0.6816, 0.3479, 0.7689], ["O", 0.7785, 0.6888, 0.8618], ["O", 0.684, 0.8664, 0.9628], ["O", 0.3533, 0.1506, 0.6357], ["O", 0.6584, 0.3271, 0.9589], ["Zr", 0.2468, 0.1224, 0.7694], ["O", 0.2583, 0.2822, 0.7911], ["O", 0.0837, 0.0569, 0.7447], ["O", 0.6833, 0.8776, 0.6341], ["Zr", 0.0896, 0.4851, 0.714], ["O", 0.6579, 0.5065, 0.7252], ["O", 0.9842, 0.3375, 0.6843], ["Zr", 0.6186, 0.7252, 0.8867], ["O", 0.354, 0.9717, 0.6806], ["O", 0.8224, 0.1889, 0.9595], ["Nb", 0.9843, 0.6815, 0.657], ["O", 0.7172, 0.7067, 0.6936], ["O", 0.0194, 0.9914, 0.9608], ["Nb", 0.345, 0.7976, 0.6667], ["O", 0.7865, 0.1081, 0.8625], ["O", 0.3393, 0.6889, 0.6363], ["O", 0.6484, 0.1421, 0.6778], ["O", 0.1831, 0.177, 0.9132], ["O", 0.9512, 0.3726, 0.9014], ["O", 0.4494, 0.5623, 0.6996], ["Zr", 0.8078, 0.3527, 0.6719], ["O", 0.1567, 0.3311, 0.638], ["O", 0.5697, 0.8566, 0.9053], ["O", 0.0878, 0.1605, 0.6937]]}, "structure_after_r2scan": {"lattice_angstrom": [[9.567, 5.524, 0.0], [-9.567, 5.524, 0.0], [0.0, 0.0, 46.89]], "sites_fractional": [["Ga", 0.9929, 0.4971, 0.6002], ["Ga", 0.1666, 0.8301, 0.599], ["Ga", 0.9998, 0.0025, 0.5984], ["Ga", 0.1673, 0.3349, 0.5988], ["Ga", 0.3324, 0.666, 0.5977], ["Ga", 0.3327, 0.1654, 0.5968], ["Ga", 0.5004, 0.4997, 0.5993], ["Ga", 0.6667, 0.8348, 0.5962], ["Ga", 0.499, 0.9956, 0.5974], ["Ga", 0.6615, 0.3291, 0.5993], ["Ga", 0.8328, 0.6691, 0.5952], ["Ga", 0.8321, 0.1659, 0.5983], ["N", 0.1612, 0.6615, 0.5853], ["N", 0.3314, 0.9954, 0.5847], ["N", 0.1677, 0.1688, 0.5847], ["N", 0.3335, 0.4999, 0.5853], ["N", 0.4978, 0.8307, 0.5834], ["N", 0.4994, 0.3332, 0.5845], ["N", 0.6651, 0.6673, 0.5842], ["N", 0.8348, 0.0022, 0.5838], ["N", 0.6654, 0.1645, 0.5847], ["N", 0.828, 0.4972, 0.5849], ["N", 0.0052, 0.8386, 0.5844], ["N", 0.9985, 0.3347, 0.5856], ["Ga", 0.1654, 0.6656, 0.5435], ["Ga", 0.3328, 0.9988, 0.543], ["Ga", 0.1667, 0.1672, 0.5431], ["Ga", 0.3335, 0.4999, 0.5434], ["Ga", 0.4995, 0.8331, 0.5425], ["Ga", 0.5006, 0.3338, 0.5432], ["Ga", 0.6658, 0.6664, 0.5427], ["Ga", 0.834, 0.0009, 0.5427], ["Ga", 0.6667, 0.1665, 0.5432], ["Ga", 0.8326, 0.4987, 0.5432], ["Ga", 0.0019, 0.8352, 0.5429], ["Ga", 0.9999, 0.3339, 0.5436], ["N", 0.0, 0.5, 0.5293], ["N", 0.1667, 0.8333, 0.5293], ["N", 0.0, 0.0, 0.5293], ["N", 0.1667, 0.3333, 0.5293], ["N", 0.3333, 0.6667, 0.5293], ["N", 0.3333, 0.1667, 0.5293], ["N", 0.5, 0.5, 0.5293], ["N", 0.6667, 0.8333, 0.5293], ["N", 0.5, 0.0, 0.5293], ["N", 0.6667, 0.3333, 0.5293], ["N", 0.8333, 0.6667, 0.5293], ["N", 0.8333, 0.1667, 0.5293], ["Ga", 0.0, 0.5, 0.4876], ["Ga", 0.1667, 0.8333, 0.4876], ["Ga", 0.0, 0.0, 0.4876], ["Ga", 0.1667, 0.3333, 0.4876], ["Ga", 0.3333, 0.6667, 0.4876], ["Ga", 0.3333, 0.1667, 0.4876], ["Ga", 0.5, 0.5, 0.4876], ["Ga", 0.6667, 0.8333, 0.4876], ["Ga", 0.5, 0.0, 0.4876], ["Ga", 0.6667, 0.3333, 0.4876], ["Ga", 0.8333, 0.6667, 0.4876], ["Ga", 0.8333, 0.1667, 0.4876], ["N", 0.1667, 0.6667, 0.4739], ["N", 0.3333, 1.0, 0.4739], ["N", 0.1667, 0.1667, 0.4739], ["N", 0.3333, 0.5, 0.4739], ["N", 0.5, 0.8333, 0.4739], ["N", 0.5, 0.3333, 0.4739], ["N", 0.6667, 0.6667, 0.4739], ["N", 0.8333, 1.0, 0.4739], ["N", 0.6667, 0.1667, 0.4739], ["N", 0.8333, 0.5, 0.4739], ["N", 0.0, 0.8333, 0.4739], ["N", 1.0, 0.3333, 0.4739], ["Ga", 0.1667, 0.6667, 0.4322], ["Ga", 0.3333, 1.0, 0.4322], ["Ga", 0.1667, 0.1667, 0.4322], ["Ga", 0.3333, 0.5, 0.4322], ["Ga", 0.5, 0.8333, 0.4322], ["Ga", 0.5, 0.3333, 0.4322], ["Ga", 0.6667, 0.6667, 0.4322], ["Ga", 0.8333, 1.0, 0.4322], ["Ga", 0.6667, 0.1667, 0.4322], ["Ga", 0.8333, 0.5, 0.4322], ["Ga", 0.0, 0.8333, 0.4322], ["Ga", 1.0, 0.3333, 0.4322], ["N", 0.0, 0.5, 0.4186], ["N", 0.1667, 0.8333, 0.4186], ["N", 0.0, 0.0, 0.4186], ["N", 0.1667, 0.3333, 0.4186], ["N", 0.3333, 0.6667, 0.4186], ["N", 0.3333, 0.1667, 0.4186], ["N", 0.5, 0.5, 0.4186], ["N", 0.6667, 0.8333, 0.4186], ["N", 0.5, 0.0, 0.4186], ["N", 0.6667, 0.3333, 0.4186], ["N", 0.8333, 0.6667, 0.4186], ["N", 0.8333, 0.1667, 0.4186], ["Ga", 0.0, 0.5, 0.3768], ["Ga", 0.1667, 0.8333, 0.3768], ["Ga", 0.0, 0.0, 0.3768], ["Ga", 0.1667, 0.3333, 0.3768], ["Ga", 0.3333, 0.6667, 0.3768], ["Ga", 0.3333, 0.1667, 0.3768], ["Ga", 0.5, 0.5, 0.3768], ["Ga", 0.6667, 0.8333, 0.3768], ["Ga", 0.5, 0.0, 0.3768], ["Ga", 0.6667, 0.3333, 0.3768], ["Ga", 0.8333, 0.6667, 0.3768], ["Ga", 0.8333, 0.1667, 0.3768], ["N", 0.1667, 0.6667, 0.3632], ["N", 0.3333, 1.0, 0.3632], ["N", 0.1667, 0.1667, 0.3632], ["N", 0.3333, 0.5, 0.3632], ["N", 0.5, 0.8333, 0.3632], ["N", 0.5, 0.3333, 0.3632], ["N", 0.6667, 0.6667, 0.3632], ["N", 0.8333, 1.0, 0.3632], ["N", 0.6667, 0.1667, 0.3632], ["N", 0.8333, 0.5, 0.3632], ["N", 0.0, 0.8333, 0.3632], ["N", 1.0, 0.3333, 0.3632], ["H", 0.3333, 1.0, 0.3414], ["H", 0.1667, 0.1667, 0.3414], ["H", 0.3333, 0.5, 0.3414], ["H", 0.5, 0.8333, 0.3414], ["H", 0.6667, 0.6667, 0.3414], ["H", 0.6667, 0.1667, 0.3414], ["H", 0.8333, 0.5, 0.3414], ["H", 0.0, 0.8333, 0.3414], ["H", 1.0, 0.3333, 0.3414], ["Ga", 0.0025, 0.5023, 0.0019], ["Ga", 0.1672, 0.8327, 0.0008], ["Ga", 0.0018, 0.9994, 0.9999], ["Ga", 0.1691, 0.3359, 0.9982], ["Ga", 0.3367, 0.6705, 0.9999], ["Ga", 0.3352, 0.1659, 0.0011], ["Ga", 0.4971, 0.4996, 0.9999], ["Ga", 0.6693, 0.8358, 0.001], ["Ga", 0.5023, 0.9997, 0.9994], ["Ga", 0.6653, 0.3346, 0.0005], ["Ga", 0.8292, 0.6626, 0.0015], ["Ga", 0.8354, 0.1701, 0.9996], ["N", 0.1697, 0.6687, 0.0141], ["N", 0.3351, 0.9987, 0.0138], ["N", 0.1687, 0.1678, 0.0129], ["N", 0.3328, 0.5027, 0.0133], ["N", 0.5021, 0.8359, 0.0141], ["N", 0.5002, 0.3345, 0.014], ["N", 0.6629, 0.6668, 0.0143], ["N", 0.8386, 0.0048, 0.0135], ["N", 0.6664, 0.1672, 0.0133], ["N", 0.8326, 0.4969, 0.0149], ["N", 0.9995, 0.8312, 0.0133], ["N", 0.003, 0.3335, 0.0134], ["Ga", 0.1675, 0.667, 0.0555], ["Ga", 0.3341, 0.9998, 0.0554], ["Ga", 0.1669, 0.1673, 0.0549], ["Ga", 0.3331, 0.5004, 0.0549], ["Ga", 0.5001, 0.8338, 0.0553], ["Ga", 0.5004, 0.3339, 0.0555], ["Ga", 0.6655, 0.6665, 0.0555], ["Ga", 0.8343, 0.0011, 0.0552], ["Ga", 0.6665, 0.1666, 0.0551], ["Ga", 0.8329, 0.4992, 0.0558], ["Ga", 0.9999, 0.833, 0.0553], ["Ga", 0.0006, 0.3329, 0.055], ["N", 0.0, 0.5, 0.069], ["N", 0.1667, 0.8333, 0.069], ["N", 0.0, 0.0, 0.069], ["N", 0.1667, 0.3333, 0.069], ["N", 0.3333, 0.6667, 0.069], ["N", 0.3333, 0.1667, 0.069], ["N", 0.5, 0.5, 0.069], ["N", 0.6667, 0.8333, 0.069], ["N", 0.5, 0.0, 0.069], ["N", 0.6667, 0.3333, 0.069], ["N", 0.8333, 0.6667, 0.069], ["N", 0.8333, 0.1667, 0.069], ["Ga", 0.0, 0.5, 0.1108], ["Ga", 0.1667, 0.8333, 0.1108], ["Ga", 0.0, 0.0, 0.1108], ["Ga", 0.1667, 0.3333, 0.1108], ["Ga", 0.3333, 0.6667, 0.1108], ["Ga", 0.3333, 0.1667, 0.1108], ["Ga", 0.5, 0.5, 0.1108], ["Ga", 0.6667, 0.8333, 0.1108], ["Ga", 0.5, 0.0, 0.1108], ["Ga", 0.6667, 0.3333, 0.1108], ["Ga", 0.8333, 0.6667, 0.1108], ["Ga", 0.8333, 0.1667, 0.1108], ["N", 0.1667, 0.6667, 0.1244], ["N", 0.3333, 1.0, 0.1244], ["N", 0.1667, 0.1667, 0.1244], ["N", 0.3333, 0.5, 0.1244], ["N", 0.5, 0.8333, 0.1244], ["N", 0.5, 0.3333, 0.1244], ["N", 0.6667, 0.6667, 0.1244], ["N", 0.8333, 1.0, 0.1244], ["N", 0.6667, 0.1667, 0.1244], ["N", 0.8333, 0.5, 0.1244], ["N", 0.0, 0.8333, 0.1244], ["N", 1.0, 0.3333, 0.1244], ["Ga", 0.1667, 0.6667, 0.1662], ["Ga", 0.3333, 1.0, 0.1662], ["Ga", 0.1667, 0.1667, 0.1662], ["Ga", 0.3333, 0.5, 0.1662], ["Ga", 0.5, 0.8333, 0.1662], ["Ga", 0.5, 0.3333, 0.1662], ["Ga", 0.6667, 0.6667, 0.1662], ["Ga", 0.8333, 1.0, 0.1662], ["Ga", 0.6667, 0.1667, 0.1662], ["Ga", 0.8333, 0.5, 0.1662], ["Ga", 0.0, 0.8333, 0.1662], ["Ga", 1.0, 0.3333, 0.1662], ["N", 0.0, 0.5, 0.1798], ["N", 0.1667, 0.8333, 0.1798], ["N", 0.0, 0.0, 0.1798], ["N", 0.1667, 0.3333, 0.1798], ["N", 0.3333, 0.6667, 0.1798], ["N", 0.3333, 0.1667, 0.1798], ["N", 0.5, 0.5, 0.1798], ["N", 0.6667, 0.8333, 0.1798], ["N", 0.5, 0.0, 0.1798], ["N", 0.6667, 0.3333, 0.1798], ["N", 0.8333, 0.6667, 0.1798], ["N", 0.8333, 0.1667, 0.1798], ["Ga", 0.0, 0.5, 0.2216], ["Ga", 0.1667, 0.8333, 0.2216], ["Ga", 0.0, 0.0, 0.2216], ["Ga", 0.1667, 0.3333, 0.2216], ["Ga", 0.3333, 0.6667, 0.2216], ["Ga", 0.3333, 0.1667, 0.2216], ["Ga", 0.5, 0.5, 0.2216], ["Ga", 0.6667, 0.8333, 0.2216], ["Ga", 0.5, 0.0, 0.2216], ["Ga", 0.6667, 0.3333, 0.2216], ["Ga", 0.8333, 0.6667, 0.2216], ["Ga", 0.8333, 0.1667, 0.2216], ["N", 0.1667, 0.6667, 0.2352], ["N", 0.3333, 1.0, 0.2352], ["N", 0.1667, 0.1667, 0.2352], ["N", 0.3333, 0.5, 0.2352], ["N", 0.5, 0.8333, 0.2352], ["N", 0.5, 0.3333, 0.2352], ["N", 0.6667, 0.6667, 0.2352], ["N", 0.8333, 1.0, 0.2352], ["N", 0.6667, 0.1667, 0.2352], ["N", 0.8333, 0.5, 0.2352], ["N", 0.0, 0.8333, 0.2352], ["N", 1.0, 0.3333, 0.2352], ["H", 0.3333, 1.0, 0.257], ["H", 0.1667, 0.1667, 0.257], ["H", 0.3333, 0.5, 0.257], ["H", 0.5, 0.8333, 0.257], ["H", 0.6667, 0.6667, 0.257], ["H", 0.6667, 0.1667, 0.257], ["H", 0.8333, 0.5, 0.257], ["H", 0.0, 0.8333, 0.257], ["H", 1.0, 0.3333, 0.257], ["O", 0.6742, 0.1876, 0.9118], ["O", 0.3802, 0.3161, 0.7447], ["Zr", 0.5556, 0.5002, 0.6771], ["O", 0.6409, 0.0892, 0.7661], ["Zr", 0.0673, 0.7639, 0.7777], ["O", 0.4815, 0.3148, 0.9164], ["O", 0.7721, 0.894, 0.7344], ["O", 0.5136, 0.6075, 0.7565], ["O", 0.5123, 0.502, 0.6376], ["O", 0.9979, 0.3816, 0.8521], ["O", 0.5078, 0.9994, 0.9584], ["Zr", 0.5469, 0.2896, 0.7344], ["O", 0.5339, 0.7159, 0.8467], ["O", 0.9216, 0.7169, 0.7467], ["Zr", 0.8474, 0.3704, 0.9402], ["O", 0.7402, 0.343, 0.8482], ["O", 0.7571, 0.5174, 0.6722], ["O", 0.9911, 0.6207, 0.809], ["O", 0.7312, 0.2947, 0.7193], ["Nb", 0.7918, 0.2511, 0.8769], ["O", 0.9938, 0.5031, 0.9632], ["O", 0.4799, 0.8403, 0.7393], ["Nb", 0.8328, 0.6396, 0.7125], ["O", 0.3736, 0.9966, 0.9147], ["O", 0.496, 0.9844, 0.6373], ["O", 0.8233, 0.0284, 0.6853], ["Nb", 0.0141, 0.1842, 0.6595], ["O", 0.4736, 0.4719, 0.9608], ["O", 0.0242, 0.8597, 0.9004], ["Nb", 0.3126, 0.8206, 0.9376], ["O", 0.5195, 0.8431, 0.6833], ["Nb", 0.4813, 0.1653, 0.9343], ["Zr", 0.3111, 0.3733, 0.9281], ["Nb", 0.4673, 0.1396, 0.6613], ["O", 0.9779, 0.7886, 0.6877], ["O", 0.9816, 0.5972, 0.8685], ["Nb", 0.4534, 0.9421, 0.766], ["O", 0.4448, 0.8665, 0.8044], ["Zr", 0.6468, 0.5297, 0.9353], ["O", 0.7961, 0.5019, 0.9119], ["Zr", 0.6893, 0.997, 0.9355], ["O", 0.8681, 0.026, 0.9139], ["Zr", 0.5686, 0.7307, 0.7215], ["O", 0.1942, 0.6851, 0.9095], ["O", 0.2416, 0.6365, 0.8511], ["Nb", 0.9287, 0.0584, 0.7245], ["O", 0.4007, 0.0891, 0.7554], ["O", 0.4913, 0.2811, 0.6887], ["O", 0.3369, 0.5587, 0.7996], ["O", 0.6432, 0.2911, 0.6381], ["Nb", 0.3398, 0.4489, 0.7647], ["Nb", 0.1278, 0.5319, 0.8838], ["O", 0.2195, 0.6646, 0.6921], ["O", 0.9102, 0.1979, 0.7412], ["Nb", 0.8007, 0.2899, 0.7579], ["O", 0.9531, 0.4978, 0.6397], ["O", 0.1425, 0.951, 0.7935], ["O", 0.1867, 0.3447, 0.9594], ["O", 0.1607, 0.7944, 0.6398], ["O", 0.7814, 0.6181, 0.9651], ["O", 0.757, 0.7204, 0.9148], ["Nb", 0.6732, 0.9913, 0.6615], ["O", 0.8333, 0.1708, 0.6388], ["O", 0.4923, 0.5507, 0.9072], ["O", 0.3503, 0.7074, 0.9607], ["O", 0.0006, 0.0408, 0.6368], ["O", 0.2139, 0.4558, 0.7408], ["Nb", 0.391, 0.6997, 0.825], ["O", 0.2437, 0.8001, 0.7631], ["O", 0.2235, 0.453, 0.8984], ["O", 0.8709, 0.7119, 0.6331], ["O", 0.9677, 0.467, 0.7485], ["Nb", 0.0204, 0.0064, 0.9221], ["O", 0.3589, 0.1524, 0.9622], ["O", 0.88, 0.3283, 0.7978], ["O", 0.192, 0.8369, 0.9609], ["Nb", 0.9108, 0.4474, 0.8273], ["O", 0.9484, 0.5511, 0.6972], ["Nb", 0.8851, 0.6755, 0.8879], ["O", 0.6686, 0.3403, 0.7693], ["O", 0.7697, 0.6844, 0.8622], ["O", 0.683, 0.8692, 0.963], ["O", 0.3481, 0.1487, 0.6354], ["O", 0.6535, 0.3233, 0.9595], ["Zr", 0.2356, 0.1234, 0.77], ["O", 0.2524, 0.288, 0.7902], ["O", 0.0715, 0.0518, 0.7451], ["O", 0.6759, 0.8742, 0.6342], ["Zr", 0.0801, 0.4814, 0.7143], ["O", 0.6531, 0.4947, 0.7246], ["O", 0.9754, 0.3339, 0.6844], ["Zr", 0.6125, 0.7239, 0.8878], ["O", 0.3499, 0.9708, 0.6806], ["O", 0.8202, 0.1877, 0.96], ["Nb", 0.9776, 0.6796, 0.6575], ["O", 0.7107, 0.7018, 0.6949], ["O", 0.0158, 0.9866, 0.9608], ["Nb", 0.3365, 0.7952, 0.6665], ["O", 0.7703, 0.0977, 0.8638], ["O", 0.3364, 0.6876, 0.6366], ["O", 0.6431, 0.1411, 0.6776], ["O", 0.1799, 0.1709, 0.9136], ["O", 0.9515, 0.3709, 0.9038], ["O", 0.4427, 0.5625, 0.6982], ["Zr", 0.8024, 0.3516, 0.6716], ["O", 0.1512, 0.329, 0.6381], ["O", 0.5595, 0.8514, 0.9072], ["O", 0.0805, 0.1604, 0.694]]}, "definitions": "The barrier for holes is the channel's valence edge less the insulator's, and that for electrons is the insulator's conduction edge less the channel's. By our own rule, the glass's valence edge passes over one filled level for every 20 anions, which in oxides usually puts it 0.2 to 0.7 eV under the highest, and with nitrogen can put it further. Its conduction edge passes over up to as many empty levels that are spread over fewer than ten atoms.", "run_times": ["r²SCAN and HSE06 on the channel's crystal (4 atoms): 11 s on 16 vCPUs (Intel Xeon).", "melt, quench and vibrations of the glass with PET-MAD, 6 runs (99 atoms): 1,714 to 1,851 s each on 4 vCPUs (AMD EPYC).", "r²SCAN relaxation of the glass in the DFT code, 6 runs (99 atoms): 218 to 491 s each on 16 vCPUs (Intel Xeon).", "levels of the glass in the DFT code, once with HSE06 and twice with dielectric-dependent PBE0, 6 runs (99 atoms): 232 to 501 s each on 16 vCPUs (AMD EPYC, Intel Xeon).", "melt and quench of the insulator on the channel with PET-MAD, 10 runs (276 atoms): 976 to 2,521 s each on 16 vCPUs (AMD EPYC, Intel Xeon).", "r²SCAN relaxation of the stack in the DFT code, 10 runs (366 atoms): 465 to 1,116 s each on 16 vCPUs (Intel Xeon)."]}